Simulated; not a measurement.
{"formula": "PdAgZnGa", "space_group": "F-43m", "property": "plasma frequency and Fermi velocity", "method": {"name": "r²SCAN", "program": "The DFT code and BoltzTraP2 26.3.1", "known_error": "In our tests on 28 metals, its plasma frequencies missed the measured ones by 13% in the median and were mostly too high, most of all in the magnets Fe and FeSn, at 1.7 and 2.6 times the measured."}, "notes": ["BoltzTraP2 interpolated the bands from 120 irreducible k-points. The sums over the Fermi surface are at 300 K, without spin–orbit coupling. The plasma frequency is Drude's, unscreened. All electrons are taken to have one mean free path λ, which isn't calculated. Correlations that make electrons heavier are left out."], "structure": {"cell": {"a": 6.211}, "sites": [["Pd", "4a", 0, 0, 0], ["Ag", "4b", 0.5, 0.5, 0.5], ["Zn", "4c", 0.25, 0.25, 0.25], ["Ga", "4d", 0.75, 0.75, 0.75]], "relaxed_in": "r²SCAN", "starting_structure": "a calculated one from the Alexandria database"}, "values": {"plasma_frequency_eV": 8.46, "rms_fermi_velocity_1e5_m_per_s": 12.2, "resistivity_times_mean_free_path_1e-16_ohm_m2": 8.36}, "ground_state": {"method": "r²SCAN", "program": "dft", "energy_above_hull_meV_per_atom": 77, "magnetic_order": "none"}, "notes_on_the_results": {"notes": ["On their own k-mesh, these sums have 0.28 states per eV and atom at the Fermi level."]}, "run_times": {"this_property": ["r²SCAN single point with band energies, 3 runs (4 atoms, 9×9×9 k-mesh): from 7 s (bands at 56 k-points) to 14 s (bands at 320 k-points) on 4 vCPUs (AMD EPYC), summing to 29 s.", "BoltzTraP2, band interpolation and Boltzmann transport, 2 runs (4 atoms, 3 bands): 7 s (56 irreducible k-points) and 8 s (120 irreducible k-points) on 4 vCPUs (Intel Xeon).", "Together these used 2.9 vCPU-minutes."]}}